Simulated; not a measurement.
{"formula": "Na3LiPa2Se6", "space_group": "C2/m", "property": "refractive index and optical absorption", "method": {"name": "r²SCAN+rVV10 by independent particles, moved to HSE06's gap, without excitons, local fields, phonons or spin–orbit coupling", "program": "dft", "known_error": "We have no test on magnets, and in our tests on 54 other crystals with direct gaps over 1.2 eV, it missed the refractive index measured below the gap by 3% on average."}, "notes": ["Spin–orbit coupling, which is left out, splits a partly filled f shell, and may change the gap and this spectrum markedly.", "The onsets share the error of HSE06's gap. We have no test on such magnets, and in our tests on four magnetic dioxides of actinides HSE06 missed the measured gap by 0.3 eV on average.", "Coordinates of k are in the reciprocal axes of the conventional cell.", "The remaining notes are on the crystal's structure and ground state.", "Few compounds of Pa have been made, so a missing competing phase is likelier than usual.", "A partly filled 5f shell has several states in r²SCAN, and a calculation can end in one that is up to 0.1 eV per atom above the lowest, with another gap and another ranking of the magnetic orders.", "r²SCAN puts the filled 5f levels of protactinium too high and the empty ones too low, so the real gap may be much wider than r²SCAN's.", "With spin–orbit coupling a gap in r²SCAN+rVV10 is usually too narrow, so it needn't be nearer the real one than the gap without.", "r²SCAN+rVV10 can choose the wrong magnetic order, or give one to a crystal that really has none."], "caution": "Some of these results are doubtful; see the notes after them.", "structure": {"cell": {"a": 7.202, "b": 12.466, "c": 7.231, "beta": 109.38}, "sites": [["Na", "2a", 0, 0, 0], ["Na", "4g", 0, 0.3364, 0], ["Li", "2d", 0, 0.5, 0.5], ["Pa", "4h", 0, 0.167, 0.5], ["Se", "4i", 0.2386, 0, 0.7341], ["Se", "8j", 0.2475, 0.3305, 0.7332]], "relaxed_in": "r²SCAN+rVV10", "starting_structure": "a calculated one from the Alexandria database"}, "values": {"refractive_index_at_long_wavelengths": 2.27, "electronic_permittivity": 5.14, "refractive_index_at_589_nm": 2.41, "refractive_index_at_589_nm_by_polarisation": {"perpendicular to the ab plane": 2.3, "along b": 2.46, "along a": 2.46}, "birefringence_at_long_wavelengths": 0.121, "birefringence_at_589_nm": 0.161, "abbe_number": null, "onset_of_direct_absorption_at_1_per_μm_eV": 2.25, "onset_above_band_gap_eV": 0.0, "onset_of_direct_absorption_at_10_per_μm_eV": 4.21, "direct_absorption_at_589_nm_per_μm": 0, "efficiency_of_an_ideal_solar_cell_0.5_μm_thick_by_direct_absorption_percent": 12.5}, "ground_state": {"method": "r²SCAN+rVV10", "program": "dft", "energy_above_hull_meV_per_atom": 3, "magnetic_order": "antiferromagnetic"}, "notes_on_the_results": {"notes": ["Every transition is moved up by 1.38 eV, which makes the least direct gap 2.25 eV, as in HSE06. That is also its band gap.", "The transition across r²SCAN+rVV10's least direct gap, at a point near k = (0.34, 0.97, −0.38), is forbidden or nearly so: its Kane energy 2|p|²/m is under 0.01 eV. The first transition at that point whose mean Kane energy is 1 eV or more lies 2.67 eV higher.", "Up to 9 eV, the mean ε₂, smoothed by 0.1 eV, has peaks of 0.49 at 2.9 eV, 6.9 at 5.1 eV and 7.6 at 8.6 eV.", "The mean index rises by 0.0961 from 656 to 486 nm, for an Abbe number of 14.7, which doesn't count, since the crystal absorbs at or near those wavelengths.", "Sunlight (AM1.5G) offers 9.7 mA/cm² above the band gap of 2.25 eV, of which a film 500 nm thick on a mirror, with no reflection at its front, absorbs 7.0. With only the radiative loss of a perfect absorber with that gap, a film's efficiency would be 12.5%. That is as uncertain as the absorption near the edge.", "The shift exceeds the gap that it corrects, so the strength of the absorption near the edge is uncertain. Where that absorption is strong, the index is uncertain too, even at long wavelengths. In a magnet one shift for all transitions is crude, and those within an ion's own shell, which colour many such crystals, are missing. With Pa, spin–orbit coupling could lower the edge by anything from almost nothing to about 1.2 eV, and no value from this spectrum is corrected for that. If p, d or f levels of Pa form a band edge, spin–orbit coupling mixes them, which can brighten a weak or forbidden transition, though not one that parity forbids. r²SCAN+rVV10 misplaces the f levels of Pa, so the transitions from or to them are unreliable.", "The remaining notes are on the crystal's structure and ground state.", "The ground state's moments on protactinium are the spins alone, without the orbital moments that spin–orbit coupling brings. The real moments on protactinium, and their order, may be quite different, or they may vanish."]}, "run_times": {"this_property": ["HSE06 single point with band energies, 2 runs (12 atoms, 3×3×3 k-mesh, bands at 7 k-points, spin-polarised): 5.4 to 12 min each on 16 vCPUs.", "PBEsol+U single point, 2 runs (12 atoms, 8 k-points, spin-polarised): 32 s to 2.0 min each on 4 vCPUs (Intel Xeon).", "PBEsol+U search for the lowest filling of the orbitals (12 atoms, 8 k-points, spin-polarised, light settings): 4.6 min on 4 vCPUs (Intel Xeon).", "r²SCAN+rVV10 single point with independent-particle optics, 2 runs (12 atoms, 135 k-points, spin-polarised): 2.1 min (1 k-point for the optics, 43 empty bands) and 14 min (80 empty bands, k·p interpolation between the k-points) on 16 vCPUs (Intel Xeon).", "Together these used 9.6 vCPU-hours."]}}